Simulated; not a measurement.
{"formula": "Cu2ZnSnSe3S", "space_group": "P1", "property": "point defect", "of": {"defect": "F on Se's site", "site": ["Se", "1a", 0.1623, 0.6411, 0.7755]}, "method": {"name": "DD-RSH-CAM supercell at one k-point, with the atoms held where r²SCAN left them after a search in PBEsol, and corrected for its size", "program": "VASP 6.6.1, with our DFT code for the band gap and the permittivities, and pydefect 0.10.1 for the correction", "known_error": "Seventeen donors' levels were 0.19 eV from measured ones on average, but the six deeper than 0.1 eV were 0.4 off and the worst 1.7."}, "notes": ["Charges from +1 to −1 were calculated, in a supercell of 48 atoms whose images lie 10.5 Å apart. There, at one mean-value k-point, away from Γ, VASP relaxed 13 defect structures with PBEsol, and then, with r²SCAN, the best at each charge that the defect held. A relaxation stops, often at its first step in the second functional, once it is predicted to gain under 4 meV more in the first or 8 meV in the second, and that gain is counted. One that runs out of steps may have up to 50 meV left. The size correction (after Kumagai and Oba) uses a static permittivity of 12.4 to 13.3 by axis, from our DFT code's perturbation theory with r²SCAN. That functional gives this crystal a direct gap of only 0.19 eV, so the permittivity is a rough one, from a coarse k-mesh that avoids the points of high symmetry. Of three sites it is on the one that is lowest at a charge of +1, by 0.04 and 0.04 eV in PBEsol. Its other charges were started only there, and on another site its levels may differ.", "Only the nearest neighbours are listed, so longer bonds may be left out.", "The remaining notes are on the crystal's structure and ground state.", "r²SCAN puts Cu's and Ag's filled d levels too high, so such a compound's gap is typically 0.6 to 1.1 eV too narrow, and can close."], "caution": "Some of these results are doubtful; see the notes after them.", "structure": {"cell": {"a": 5.625, "b": 5.627, "c": 6.872, "alpha": 114.05, "beta": 113.9, "gamma": 90.16}, "sites": [["Cu", "1a", 0, 0, 0], ["Cu", "1a", 0.2953, 0.7635, 0.5282], ["Zn", "1a", 0.5277, 0.4827, 0.0084], ["Sn", "1a", 0.7702, 0.2402, 0.5157], ["Se", "1a", 0.1623, 0.6411, 0.7755], ["Se", "1a", 0.3739, 0.373, 0.2542], ["Se", "1a", 0.9134, 0.8537, 0.2547], ["S", "1a", 0.6448, 0.1129, 0.7714]], "relaxed_in": "r²SCAN", "starting_structure": "a calculated one from the Materials Project"}, "values": {"host_band_gap_eV": 1.21, "stable_charges": [1, -1], "transition_levels": [{"charges": "+1/-1", "above_valence_band_eV": 0.88, "below_conduction_band_eV": 0.33}]}, "ground_state": {"method": "r²SCAN", "program": "our DFT code", "energy_above_hull_meV_per_atom": 16, "magnetic_order": "none"}, "notes_on_the_results": {"notes": ["Those differ slightly, which adds to the error of any difference between the runs, and can by itself fail a check.", "VASP then ran DD-RSH-CAM on three of the defect's structures and on the perfect cell, with the atoms held. Those are the states that were stable in r²SCAN or might become so, and the hybrid hasn't tested any other charge. The valence-band top is the perfect cell's highest level, moved by r²SCAN's step from its k-point to the true top, and the gap of 1.2 eV is DD-RSH-CAM's by our DFT code. These values leave out spin–orbit coupling, which narrows the ground state's gap by 0.02 eV. DD-RSH-CAM's share of exact exchange falls from 100% at short range to 8% at long range, which is the inverse of the crystal's electronic permittivity, and is half way between at 0.4 Å. In our tests DD-RSH-CAM gives Cu₂O its measured gap, but makes those of CuCl, CuBr and CuI 0.5 to 0.8 eV too wide.", "As the Fermi level rises through the gap, the defect's charge goes from +1 to −1. (+1/−1) lies 0.88 eV above the valence-band top and 0.33 eV below the conduction-band bottom. It takes more than one electron at once (negative U), and there the charge 0 lies 0.21 eV higher.", "Counting from the valence-band top, the study from r²SCAN's energies, in HSE06's gap of 0.9 eV, has (+1/−1) at 0.61 eV. That puts (+1/−1) 0.30 eV below HSE06's conduction-band bottom.", "At a charge of +1, it has 1 Sn at 2.08 Å and 1 Zn at 2.12 Å, where Se had 2 Cu at 2.43 Å, 1 Zn at 2.47 Å and 1 Sn at 2.58 Å (of which 2 Cu are now 3.59 Å away), and lies 1.0 Å off the site. At a charge of −1, it has 1 Zn at 1.94 Å, 1 Cu at 2.23 Å and 1 Sn at 2.72 Å, where Se had 2 Cu at 2.43 Å, 1 Zn at 2.47 Å and 1 Sn at 2.58 Å (of which 1 Cu is now 3.79 Å away), and lies 1.1 Å off the site.", "Not every starting structure settled in the search for a distortion that traps an electron at a charge of +1, so a lower state at a charge of 0 may have been missed."]}, "run_times": {"this_property": ["Our DFT code, r²SCAN DFPT permittivity and Born charges with their ground state (8 atoms, 294 k-points, 990-point k-mesh for the density and further k-points of its own for the field's response): 2.2 min on 16 vCPUs (AMD EPYC 9R45).", "Our DFT code, RPA@r²SCAN dielectric matrix at one q-point with its ground state (8 atoms, 4 k-points, 742 empty bands, 150 eV screening cutoff): 30 s on 16 vCPUs (Intel Xeon).", "Our DFT code, DD-RSH-CAM single point (8 atoms, 100 k-points): 2.7 min on 16 vCPUs (AMD EPYC).", "Our DFT code, DD-RSH-CAM's screened stand-in single point with band energies (8 atoms, 100 k-points, bands at 2 k-points): 2.6 min on 16 vCPUs (AMD EPYC).", "Our DFT code, r²SCAN single point (8 atoms, 4×4×4 k-mesh): 30 s on 4 vCPUs (Intel Xeon Platinum 8124M).", "Our DFT code, HSE06 single point with band energies, 2 runs (8 atoms, 100 k-points): 83 s (bands at 2 k-points) and 3.5 min (bands at 7 k-points) on 16 vCPUs.", "Our DFT code, HSE06 single point (8 atoms, 100 k-points): 2.8 min on 16 vCPUs (AMD EPYC).", "Our DFT code, r²SCAN single point with band energies (8 atoms, 5×5×5 k-mesh, bands at 4 k-points): 17 s on 4 vCPUs (Intel Xeon 6975P-C).", "Our DFT code, r²SCAN DFPT permittivity and Born charges with their ground state (8 atoms, 4×4×4 k-mesh): 10 min on 4 vCPUs (AMD EPYC 9R45).", "Our DFT code, r²SCAN DFPT Γ-point phonons with their ground state (8 atoms, 4×4×4 k-mesh): 4.3 min on 4 vCPUs (Intel Xeon 6975P-C).", "pydefect, finite-size charge corrections, 17 runs: 2 to 3 s each on 4 vCPUs, summing to 38 s.", "Its runs, timed or not, include those on the perfect crystal, and the semilocal search for the defect's structures."]}}